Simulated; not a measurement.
{"formula": "Sr2AlSbTe5", "space_group": "Cmc2_1", "property": "spin–orbit splittings at the band edges", "method": {"name": "r²SCAN with spin–orbit coupling", "program": "dft", "known_error": "In our tests on 11 semiconductors with no atom heavier than tellurium, r²SCAN's split-off energies were typically 5% under the measured ones (in Carrier and Wei, arXiv:cond-mat/0403409), while its gaps are usually too narrow, and its spin splittings have had only one test against measurement (Sakano et al., arXiv:1205.3005)."}, "notes": ["The bands, and so the gap, were made self-consistent with spin–orbit coupling, with no atom moved.", "Coordinates of k are in the reciprocal axes of the conventional cell.", "The remaining notes are on the crystal's structure and ground state.", "The gap in r²SCAN+rVV10 is typically 20 to 30% too narrow, by our tests."], "values": {"r²SCAN_gap_without_the_coupling_eV": 1.27, "r²SCAN_gap_with_the_coupling_eV": 1.18, "valence_top_at": "near k = (0.22, 0.97, 0)", "conduction_bottom_at": "near k = (0, 0.83, 0.4)", "valence_spin_splitting_meV": 39, "conduction_spin_splitting_meV": 17}, "structure": {"cell": {"a": 4.372, "b": 19.714, "c": 13.8}, "sites": [["Sr", "4a", 0, 0.1125, 0], ["Sr", "4a", 0, 0.1264, 0.3609], ["Al", "4a", 0, 0.4395, 0.2542], ["Sb", "4a", 0, 0.2086, 0.656], ["Te", "4a", 0, 0.0403, 0.646], ["Te", "4a", 0, 0.2843, 0.0069], ["Te", "4a", 0, 0.3129, 0.3184], ["Te", "4a", 0, 0.3545, 0.6786], ["Te", "4a", 0, 0.4952, 0.9157]], "relaxed_in": "r²SCAN+rVV10", "starting_structure": "a calculated one from the Alexandria database"}, "ground_state": {"method": "r²SCAN+rVV10", "program": "dft", "energy_above_hull_meV_per_atom": 20, "magnetic_order": "none"}, "notes_on_the_results": {"notes": ["Without the coupling, neither edge is a threefold level that lies clear of the other bands, so no split-off energy is given.", "Spins at the valence edge: the band's two branches lie 39 meV apart. The edge is a valley away from the k-points at which time reversal makes them meet, so it has no linear coefficient. Of such points the band comes nearest to the edge at Γ, 244 meV lower, near which its branches part by 2αk, with α of 0.46 eV Å along [1 0 0], 0.17 along [0 1 0], and next to nothing at right angles to both.", "Spins at the conduction edge: the band's two branches lie 17 meV apart. The edge lies 0.071 Å⁻¹ from the zone-boundary point k = (0, 1, 0.5), where time reversal makes them meet, and 11 meV lower than the band there. At that point the level is fourfold, or nearly, so no one linear coefficient describes it. In the directions that were tried, a step of 0.004 Å⁻¹ parts the two levels nearest the gap as an α of up to 0.15 eV Å would, which doesn't count."]}, "run_times": {"this_property": ["r²SCAN single point, 2 runs (18 atoms): 17 s (20 k-points) and 44 s (80 k-points) on 4 vCPUs (AMD EPYC).", "r²SCAN single point with band energies, 2 runs (18 atoms, 20 k-points): 16 s (bands at 19 k-points) and 27 s (bands at 54 k-points) on 16 vCPUs (AMD EPYC).", "r²SCAN single point with band energies, 2 runs (18 atoms, 20 k-points): 32 s (bands at 8 k-points) and 38 s (bands at 14 k-points) on 4 vCPUs (AMD EPYC).", "r²SCAN+SOC single point with band energies (18 atoms, 20 k-points, with a search for the band edges over many further k-points): 3.4 min on 16 vCPUs (AMD EPYC).", "Together these used 74 vCPU-minutes."]}}